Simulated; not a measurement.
{"series": "Sc(MeCp)3* → Sc(MeCp)2* + (MeCp)* (MeCp is methylcyclopentadienyl, C6H7) on Al₃Sc(111)", "what_changes": "the layer that covers the face", "about": "These values are gathered from the members' own records, and the series may have further members that aren't given here. A pair of members is compared in the methods that have both. The methods disagree on it if two put it in opposite orders, each by more than any stated margin, and it's otherwise too close to tell if one is within that margin. Signs are counted likewise. A percentage is null where the mean size is within the margin. Agreement between methods doesn't show that they're right.", "quantities": [{"quantity": "the top above the free molecule, in eV", "methods_and_checks": ["Plane-wave PAW DFT. rev-vdW-DF2 made the structures and vibrations, from starts that learned potentials proposed, and r²SCAN+rVV10, optB88-vdW and RPBE are single points on those structures. optB88-vdW is close kin to rev-vdW-DF2, so their agreement shows little. RPBE has no dispersion, so it binds large fragments too weakly, to the slab and to each other. A star marks what is adsorbed. Energies are electronic, with no zero-point energy unless they say so. PET-MAD ran with D3 dispersion. A covered cell keeps its whole layer, and no barrier to getting through that is counted. Against 15 barriers of small molecules on Ru, Rh, Ir and NiAl, derived from measurements (three are those of functionals that match molecular beams, one of them RPBE), the mean absolute error was 0.41 eV (46% of the mean size) in rev-vdW-DF2, 0.50 (55%) in r²SCAN+rVV10, 0.35 (39%) in optB88-vdW and 0.16 (18%) in RPBE. On average rev-vdW-DF2 put the 7 from the gas 0.56 eV (77%) too low, the 5 splittings on the surface 0.29 eV (31%) too low and the 3 recombinations 0.28 eV (22%) too high. In rev-vdW-DF2, 29 differences between them of over 0.2 eV (0.87 on average) were 58% off, and 86% had the right sign. So rev-vdW-DF2 missed our pass mark (0.2 eV and 25%, with differences under 50% off and 85% right in sign). RPBE met it. Trends between faces are barely tested. No measured case had a halogen, a precursor or a large ligand, or was on Mo or a silicide. That check is of clean faces. Among spectators only two values were checked, water's binding among O on Ru and CO's barrier to burning among O on Rh (with 0.44 of a layer, against the measured 0.5), and the mean absolute error was 0.18 eV (20% of the mean size) in rev-vdW-DF2, 0.33 (37%) in r²SCAN+rVV10, 0.18 (21%) in optB88-vdW and 0.27 (30%) in RPBE. These are too few for a pass."], "members": [{"member": "none", "note": "On the lowest proposed path DFT couldn't converge this step's saddle, so the barrier is only an estimate, which may be too high or too low.", "r²SCAN+rVV10": -0.78, "optB88-vdW": -0.87, "RPBE": 1.2}, {"member": "(MeCp)*, 4 in the cell, or 2.0 a nm² (MeCp is methylcyclopentadienyl, C6H7)", "note": "On the lowest proposed path DFT found no saddle, and its products relaxed straight back to the reactants. The path may rise further, so the barrier is a lower bound for it. Its own record lists doubts. ", "rev-vdW-DF2": -0.56, "r²SCAN+rVV10": -0.58, "optB88-vdW": -0.88, "RPBE": 2.29}, {"member": "CH3CH(CH2)CH3*, 5 in the cell, or 2.5 a nm² (CH3CH(CH2)CH3 is isobutyl, C4H9)", "note": "On the lowest proposed path DFT couldn't converge this step's saddle, so the barrier is only an estimate, which may be too high or too low. Its own record lists doubts.", "rev-vdW-DF2": -0.24, "r²SCAN+rVV10": -0.2, "optB88-vdW": -0.56, "RPBE": 2.83}, {"member": "C2H5*, 7 in the cell, or 3.4 a nm²", "note": "On the lowest proposed path DFT couldn't converge this step's saddle, so the barrier is only an estimate, which may be too high or too low. Its own record lists doubts.", "r²SCAN+rVV10": 0.66, "optB88-vdW": 0.33, "RPBE": 3.48}, {"member": "CH3*, 14 in the cell, or 6.9 a nm²", "note": "On the lowest proposed path DFT couldn't converge this step's saddle, so the barrier is only an estimate, which may be too high or too low.", "r²SCAN+rVV10": 1.44, "optB88-vdW": 1.18, "RPBE": 3.37}, {"member": "H*, 14 in the cell, or 6.9 a nm²", "note": "In DFT a rough band between a minimum of the reactants and one of the products showed no saddle above both, so the top is the highest minimum on it. Its own record lists doubts.", "rev-vdW-DF2": -0.69, "r²SCAN+rVV10": -0.6, "optB88-vdW": -0.89, "RPBE": 0.83}, {"member": "Sc*, 21 in the cell, or 10.3 a nm²", "note": "On the lowest proposed path DFT found no saddle, and its start relaxed straight to the products. Its own record lists doubts.", "r²SCAN+rVV10": -4.34, "optB88-vdW": -4.13, "RPBE": -1.21}, {"member": "Al*, 31 in the cell, or 15.3 a nm²", "note": "On the lowest proposed path DFT couldn't converge this step's saddle, so the barrier is only an estimate, which may be too high or too low. Its own record lists doubts.", "rev-vdW-DF2": -0.3, "r²SCAN+rVV10": -0.22, "optB88-vdW": -0.41, "RPBE": 1.53}]}]}